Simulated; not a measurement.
{"formula": "FrGdZnTe3", "space_group": "Cmcm", "property": "electric field gradients and quadrupole couplings", "method": {"name": "r²SCAN+rVV10", "program": "dft", "known_error": "In our tests on 74 crystals, none a known magnet or with a U, 83 quadrupole couplings lay typically 10% from the measured ones, but small ones can be far off, and in four salts with nearly degenerate d orbitals Fe's Mössbauer splittings were mostly 1.6 to 3 times too large."}, "notes": ["The gradients are for atoms at rest. Vzz is the tensor's principal value of largest size. A coupling is the size of eQVzz/h, for the isotope's tabulated quadrupole moment Q (Stone, IAEA, INDC(NDS)-0833, 2021). A site's number counts its element's sites in the structure's order.", "Spin–orbit coupling is left out, which can move the gradients at and beside Gd and Te. In our tests it moved some heavy elements' by next to nothing, and Bi's in Bi₂Se₃ by over half.", "The gradient at Gd is less sure than the known error says: in our tests on three metals, Gd's was 0.4 to 1.6 times the measured one.", "We haven't compared a gradient at Fr with measurement, so the known error doesn't cover it.", "The gradients are those of the magnetic state, whose order, uneven filling of the orbitals or slight distortion can give a site a gradient or an asymmetry that the structure's symmetry forbids. Where it makes a site's atoms differ, the largest is given. An NQR line leaves out the hyperfine field of that order, which would split it.", "The remaining notes are on the crystal's structure and ground state.", "Nearly all the compounds of Fr from which the hull is built are copies of like elements' compounds, so a missing competing phase is likelier than usual.", "The gap in r²SCAN+rVV10 is typically 20 to 30% too narrow, by our tests.", "With spin–orbit coupling a gap in r²SCAN+rVV10 is usually too narrow, so it needn't be nearer the real one than the gap without.", "r²SCAN+rVV10 can choose the wrong magnetic order, or give one to a crystal that really has none."], "caution": "The crystal's structure or ground state is in some doubt; see the notes after the results.", "structure": {"cell": {"a": 4.414, "b": 17.065, "c": 11.725}, "sites": [["Fr", "4c", 0, 0.2572, 0.25], ["Gd", "4a", 0, 0, 0], ["Zn", "4c", 0, 0.5403, 0.25], ["Te", "4c", 0, 0.944, 0.25], ["Te", "8f", 0, 0.3785, 0.5586]], "relaxed_in": "r²SCAN+rVV10", "starting_structure": "a guess, made by putting other elements into another crystal's structure, with its cell estimated from like compounds, by learned potentials and a fit to DFT's volumes"}, "values": {"sites": {"Fr": {"Vzz_1e21_V_per_m2": 10.1, "asymmetry": 0.46}, "Gd": {"Vzz_1e21_V_per_m2": 5.07, "asymmetry": 0.23, "isotope": "155Gd", "quadrupole_coupling_size_MHz": 156, "highest_NQR_line_MHz": 78.5}, "Zn": {"Vzz_1e21_V_per_m2": -2.82, "asymmetry": 0.44, "Vzz_axis": "along c", "isotope": "67Zn", "quadrupole_coupling_size_MHz": 8.33, "highest_NQR_line_MHz": 2.41}, "Te1": {"Vzz_1e21_V_per_m2": 17.4, "asymmetry": 0.7}, "Te2": {"Vzz_1e21_V_per_m2": 23.9, "asymmetry": 0.04}}}, "ground_state": {"method": "r²SCAN+rVV10", "program": "dft", "energy_above_hull_meV_per_atom": 0, "magnetic_order": "antiferromagnetic"}, "notes_on_the_results": {"notes": ["The remaining notes are on the crystal's structure and ground state.", "The ground state's band edges weren't searched for again with spin–orbit coupling, so its gap with that may be too wide."]}, "run_times": {"this_property": ["r²SCAN+rVV10 single point with electric field gradients (24 atoms, 72 k-points, spin-polarised): 3.5 min on 16 vCPUs (Intel Xeon)."]}}